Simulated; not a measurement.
{"formula": "Cr2Mn3C2", "space_group": "C2/c", "property": "orbital make-up of the electronic states", "method": {"name": "r²SCAN, with Löwdin's projections of the states", "program": "our DFT code", "known_error": "In our tests on 61 crystals, our DFT code and VASP agreed within 0.05 eV on a centre and 1 point on a share nine times in ten, but another choice of orbitals often changes a share by 10 to 60% of itself, and typically moves a centre by 0.1 eV, or by 0.3 for an early metal's d and 0.7 for a metal's p."}, "notes": ["Our DFT code projects the states on free atoms' orbitals, made orthogonal by Löwdin's method, and our own script averages over energy, so counts and shares are approximate.", "A shell's centre is the mean energy of the middle 80% of its filled states, over all its element's atoms, and its marks are the means around their 10% and 90% points. Its count includes its share of the bonds, so a formally empty shell has one too.", "Energies are from the Fermi level, and states are counted down to −12 eV, or −17 for Cr 3d and C 2p. A shell may have gaps between its marks, so its centre is a mean and needn't be a level. Weight in a distant band can pull a mark far out, and the centre too.", "Densities of states are of both spins, and are converged to about 5%, except beside narrow peaks and in dips. Those at the Fermi level are averaged over about 0.1 eV, so beside a steep edge they take in its tail.", "The rest of the states lies in shells that aren't named, such as most elements' outer s, or in no orbital, as between the atoms. Most metals' empty p shells aren't projected on, so their neighbours' counts and shares take in part of that weight.", "The remaining notes are on the crystal's structure and ground state.", "r²SCAN puts the magnetic metals Cr, Fe and Co too low in energy beside many of their compounds, so one that has been made can seem unstable, most of all where that element is among its competing phases.", "r²SCAN can give a metal moments that are too large, or that the real one lacks, and can choose the wrong order."], "values": {"filled_shells": {"Cr 3d": {"electrons_per_atom": 5.0, "centre_eV": -2.45, "lower_mark_eV": -5.5, "upper_mark_eV": -0.6}, "Mn 3d": {"electrons_per_atom": 5.6, "centre_eV": -2.69, "lower_mark_eV": -5.3, "upper_mark_eV": -0.8}, "C 2p": {"electrons_per_atom": 3.5, "centre_eV": -4.91, "lower_mark_eV": -6.7, "upper_mark_eV": -1.9}}, "states_at_the_fermi_level_per_eV_per_atom": 0.33, "mean_states_per_eV_per_atom_in_ranges_from_the_fermi_level": {"−1.5 to 0 eV": 0.8, "−0.3 to 0 eV": 0.48, "0 to 0.3 eV": 0.44, "0 to 1.5 eV": 0.75}, "shares_at_the_fermi_level_percent": {"Mn 3d": 47, "Cr 3d": 36, "C 2p": 9, "the rest": 9}, "states_at_the_fermi_level_per_eV_per_atom_of_its_element": {"Cr 3d": 0.41, "Mn 3d": 0.36, "C 2p": 0.099}}, "structure": {"cell": {"a": 11.743, "b": 4.753, "c": 5.171, "beta": 97.48}, "sites": [["Cr", "8f", 0.1007, 0.0875, 0.4239], ["Mn", "4e", 0, 0.5899, 0.25], ["Mn", "8f", 0.2104, 0.4099, 0.8072], ["C", "8f", 0.1069, 0.3052, 0.0897]], "relaxed_in": "r²SCAN", "starting_structure": "a calculated one, made by putting other elements into a structure from the Materials Project or the Crystallography Open Database and relaxing it with the learned potential PET-OMat"}, "ground_state": {"method": "r²SCAN", "program": "our DFT code", "energy_above_hull_meV_per_atom": 98, "magnetic_order": "ferrimagnetic"}, "notes_on_the_results": {"notes": ["Within 1.5 eV of the Fermi level the density of states, per eV and atom and averaged over about 0.1 eV, is highest (1.17) at +1.45 eV. Within 1.5 eV of the Fermi level it is lowest (0.33) at the Fermi level."]}, "run_times": {"this_property": ["Our DFT code, r²SCAN single point with density of states (14 atoms, 448 k-points, 2,925-point k-mesh for the density of states, spin-polarised): 2.8 min on 16 vCPUs (AMD EPYC)."]}}